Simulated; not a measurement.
{"formula": "Zr6MnP2", "space_group": "P-62m", "property": "Bader charges", "method": {"name": "r²SCAN, with Bader's analysis of the density", "program": "our DFT code", "known_error": "In our tests on over 100 crystals, our DFT code's and VASP's mean charges of an element differed by 0.01 e in the median, and by about 0.3 e at most, in perchlorates, where our DFT code's match a calculation with all the electrons."}, "notes": ["Sites are numbered by element in the order of the structure's list, and are given only where an element's atoms differ by 0.05 e or more.", "A Bader charge is not an oxidation state: in a salt it's usually smaller, and in an alloy it also counts how the atoms share the space.", "Our own script averages the atoms' charges, and gives any maximum of the density on a bond between two like atoms of a non-metal or metalloid to those atoms.", "Electrons between the atoms, as in an electride, count as an atom's unless the density has a maximum there.", "The remaining notes are on the crystal's structure and ground state.", "r²SCAN can give a metal moments that are too large, or that the real one lacks, and can choose the wrong order."], "structure": {"cell": {"a": 7.323, "c": 3.688}, "sites": [["Zr", "3f", 0.418, 0, 0], ["Zr", "3g", 0.7467, 0, 0.5], ["Mn", "1a", 0, 0, 0], ["P", "2d", "1/3", "2/3", 0.5]], "relaxed_in": "r²SCAN", "starting_structure": "a calculated one from the Open Quantum Materials Database"}, "values": {"mean_charges_e": {"Zr": 0.97, "Mn": -1.84, "P": -1.98}, "charges_of_unlike_sites_e": {"Zr1": 1.05, "Zr2": 0.88}, "mean_basin_volumes_Å3": {"Zr": 17.0, "Mn": 21.4, "P": 23.9}}, "ground_state": {"method": "r²SCAN", "program": "our DFT code", "energy_above_hull_meV_per_atom": 92, "magnetic_order": "antiferromagnetic"}, "run_times": {"this_property": ["Our DFT code, r²SCAN single point with Bader charges (18 atoms, 264 k-points, spin-polarised): 93 s on 16 vCPUs (AMD EPYC)."]}}